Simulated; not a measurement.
{"formula": "Mg6SeS5", "space_group": "C2/m", "property": "point defect", "of": {"defect": "F on S's site", "site": ["S", "4h", 0, 0.1667, 0.5]}, "method": {"name": "r²SCAN supercell at one k-point, searched from several starting structures in PBEsol, corrected for its size, and set against HSE06's band edges", "program": "VASP 6.6.1, with our DFT code for the band edges and the permittivity, and pydefect 0.10.1 for the correction", "known_error": "Twenty donors' levels were 0.15 eV from measured ones on average, but the seven deeper than 0.1 eV were 0.4 off and the worst 1.4; formation energies were 0.5 eV off for Schottky and Frenkel pairs, nearly all in halides, and a like calculation of neutral oxygen vacancies was 0.8 eV off."}, "notes": ["Charges from +1 to −1 were calculated, in a supercell of 48 atoms whose images lie 9.8 Å apart. There, at one mean-value k-point, away from Γ, VASP relaxed twelve defect structures with PBEsol, and then, with r²SCAN, the best at each charge that the defect held. A relaxation stops, often at its first step in the second functional, once it is predicted to gain under 4 meV more in the first or 8 meV in the second, and that gain is counted. One that runs out of steps may have up to 50 meV left. The size correction (after Kumagai and Oba) uses a static permittivity of 15.3. Of three sites it is on the one that is lowest at a charge of +1, by 0.07 and 0.25 eV in PBEsol. Its other charges were started only there, and on another site its levels may differ.", "Aligned by the mean electrostatic potential, HSE06's valence-band top lies 0.41 eV below r²SCAN's, and its conduction-band bottom 0.07 eV below r²SCAN's, whose gap is 3.20 eV with the supercell's settings. Unless it is said below, a deep level stays put while those edges move, so its depth changes by that edge's shift.", "The remaining notes are on the crystal's structure and ground state.", "The gap in r²SCAN is typically 20 to 30% too narrow, by our tests."], "caution": "Some of these results are doubtful; see the notes after them.", "structure": {"cell": {"a": 6.43, "b": 11.138, "c": 6.428, "beta": 109.47}, "sites": [["Mg", "4i", 0.2568, 0, 0.7463], ["Mg", "8j", 0.245, 0.3293, 0.7475], ["Se", "2a", 0, 0, 0], ["S", "2d", 0, 0.5, 0.5], ["S", "4g", 0, 0.3336, 0], ["S", "4h", 0, 0.1667, 0.5]], "relaxed_in": "r²SCAN", "starting_structure": "a calculated one from the Alexandria database"}, "values": {"host_band_gap_eV": 3.54, "stable_charges": [1, -1], "further_charges_may_be_stable": true, "transition_levels": [{"charges": "+1/-1", "above_valence_band_eV": 3.51, "below_conduction_band_eV": 0.03}], "formation_energy_with_fermi_level_at_valence_band_top_eV": {"+1": -1.53, "-1": 5.49}, "formation_energy_with_fermi_level_in_mid_gap_eV": 0.24, "growth_for_these_energies": {"favours_the_defect": "most", "chemical_potentials_from_elements_at_0_K_eV": {"F": -5.75, "S": -3.35}, "in_equilibrium_with": ["the phases into which the crystal would decompose, in its place", "elemental Mg", "solid MgSe from the Materials Project", "solid MgF₂ from the Materials Project"]}}, "ground_state": {"method": "r²SCAN", "program": "our DFT code", "energy_above_hull_meV_per_atom": 9, "magnetic_order": "none"}, "notes_on_the_results": {"notes": ["The level (+1/−1) is where those two charges cross, but the charge 0 may be stable between them, since the search for a trapped electron found only one that has at most a quarter of its orbital on any one atom, and whose depth this method can't give. The charge of −1 may not be stable at all, since the state at a charge of 0 may lie lower.", "At a charge of +1, it has 3 Mg at 2.08 to 2.52 Å, where S had 6 Mg at 2.57 to 2.64 Å (of which 3 Mg are now 3.11 to 3.35 Å away), and lies 0.7 Å off the site. At a charge of −1, it has 3 Mg at 2.05 Å, where S had 6 Mg at 2.57 to 2.64 Å (of which 3 Mg are now 3.22 to 3.33 Å away), and lies 1.2 Å off the site.", "These energies put the crystal 9 meV per atom above its competing phases of other formulas, which is within the functional's error, so it is taken as level with them, which narrows the chemical potentials' range or fixes them.", "These further numbers aren't settled. A state at a charge of 0 isn't counted, since a carrier might trap itself more deeply. If it is counted, then by r²SCAN's own states, at +1, 0 and −1, the metastable (+1/0) lies 0.02 eV below the conduction-band bottom. At a charge of 0 the search for a trapped electron found one that is bound by 0.33 eV, but only 12% of it lies on its leading atom. The distortion that traps the electron costs 1.26 eV, so that its light would peak at 1.95 eV.", "F₂ is taken as no richer than at 1000 K and 1 bar, and all else is at 0 K. With the Fermi level less than 1.53 eV above the valence-band top its energy is below zero, so it would form until it had pushed the Fermi level back.", "The level (+1/−1) lies so near the conduction-band bottom that the charge −1 may not be stable. Only the nearest neighbours are listed, so longer bonds may be left out. HSE06 often makes so wide a gap too narrow, by a few tenths of an eV or, in the widest, by over 2 eV, so levels may lie further from one edge or both than is given, and one just inside the true gap may be missed. The edges' error also passes into the formation energies of charged states, and of those with a shallow or localised carrier."]}, "run_times": {"this_property": ["Our DFT code, r²SCAN single point (12 atoms, 36 k-points): 8 s on 4 vCPUs (AMD EPYC).", "Our DFT code, HSE06 single point with band energies (12 atoms, 3×3×3 k-mesh, bands at 3 k-points): 40 s on 16 vCPUs (AMD EPYC).", "Our DFT code, r²SCAN single point with band energies (12 atoms, 100 k-points, bands at 4 k-points): 9 s on 4 vCPUs (AMD EPYC).", "Our DFT code, r²SCAN DFPT Γ-point phonons, permittivity and Born charges with their ground state (12 atoms, 36 k-points, further k-points of its own for the field's response): 37 s on 16 vCPUs (AMD EPYC).", "pydefect, finite-size charge corrections, 15 runs: 1 to 2 s each on 4 vCPUs, summing to 27 s.", "Its runs, timed or not, include those on the perfect crystal, and any on an element, but not those behind its hull of competing phases."]}}